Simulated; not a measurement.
{"formula": "Mg2Pd8In", "space_group": "C2/m", "property": "orbital make-up of the electronic states", "method": {"name": "r²SCAN, with Löwdin's projections of the states", "program": "our DFT code", "known_error": "In our tests on 61 crystals, our DFT code and VASP agreed within 0.05 eV on a centre and 1 point on a share nine times in ten, but another choice of orbitals often changes a share by 10 to 60% of itself, and typically moves a centre by 0.1 eV, or by 0.3 for an early metal's d and 0.7 for a metal's p."}, "notes": ["Our DFT code projects the states on free atoms' orbitals, made orthogonal by Löwdin's method, and our own script averages over energy, so counts and shares are approximate.", "A shell's centre is the mean energy of the middle 80% of its filled states, over all its element's atoms, and its marks are the means around their 10% and 90% points. Its count includes its share of the bonds, so a formally empty shell has one too.", "Energies are from the Fermi level, and states are counted down to −12 eV, or −17 for In 5s and In 5p. A shell may have gaps between its marks, so its centre is a mean and needn't be a level. Weight in a distant band can pull a mark far out, and the centre too.", "Densities of states are of both spins, and are converged to about 5%, except beside narrow peaks and in dips. Those at the Fermi level are averaged over about 0.1 eV, so beside a steep edge they take in its tail.", "The rest of the states lies in shells that aren't named, such as most elements' outer s, or in no orbital, as between the atoms. Most metals' empty p shells aren't projected on, so their neighbours' counts and shares take in part of that weight.", "These states are calculated without spin–orbit coupling, which would split In 5p."], "structure": {"cell": {"a": 14.132, "b": 4.053, "c": 6.202, "beta": 105.5}, "sites": [["Mg", "4i", 0.2775, 0, 0.3472], ["Pd", "4i", 0.0956, 0, 0.4599], ["Pd", "4i", 0.1799, 0, 0.9133], ["Pd", "4i", 0.3567, 0, 0.8072], ["Pd", "4i", 0.4579, 0, 0.2751], ["In", "2a", 0, 0, 0]], "relaxed_in": "r²SCAN", "starting_structure": "a calculated one from the Alexandria database"}, "values": {"filled_shells": {"Pd 4d": {"electrons_per_atom": 9.5, "centre_eV": -2.58, "lower_mark_eV": -4.3, "upper_mark_eV": -0.9}, "In 5s": {"electrons_per_atom": 1.1, "centre_eV": -6.25, "lower_mark_eV": -7.8, "upper_mark_eV": -1.5}, "In 5p": {"electrons_per_atom": 2.0, "centre_eV": -3.62, "lower_mark_eV": -5.4, "upper_mark_eV": -1.0}}, "states_at_the_fermi_level_per_eV_per_atom": 0.32, "mean_states_per_eV_per_atom_in_ranges_from_the_fermi_level": {"−1.5 to 0 eV": 1.24, "−0.3 to 0 eV": 0.48, "0 to 0.3 eV": 0.31, "0 to 1.5 eV": 0.32}, "shares_at_the_fermi_level_percent": {"Pd 4d": 60, "In 5p": 10, "In 5s": 2, "the rest": 28}, "states_at_the_fermi_level_per_eV_per_atom_of_its_element": {"Pd 4d": 0.26, "In 5s": 0.079, "In 5p": 0.35}}, "ground_state": {"method": "r²SCAN", "program": "our DFT code", "energy_above_hull_meV_per_atom": 18, "magnetic_order": "none"}, "notes_on_the_results": {"notes": ["Within 1.5 eV of the Fermi level the density of states, per eV and atom and averaged over about 0.1 eV, is highest (1.99) at the lower end of that range. Within 1.5 eV of the Fermi level it is lowest (0.28) at the upper end of that range."]}, "run_times": {"this_property": ["Our DFT code, r²SCAN single point with density of states (11 atoms, 486 k-points, 3,179-point k-mesh for the density of states): 78 s on 16 vCPUs (AMD EPYC)."]}}